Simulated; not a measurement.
{"formula": "C24H16Cu4N30", "space_group": "P-1", "property": "refractive index and optical absorption", "method": {"name": "r²SCAN+rVV10 by independent particles, moved to HSE06's gap, without excitons, local fields, phonons or spin–orbit coupling", "program": "dft", "known_error": "We have no test on magnets, and in our tests on 54 other crystals with direct gaps over 1.2 eV, it missed the refractive index measured below the gap by 3% on average."}, "notes": ["In a magnet one shift for all transitions is crude, and those within an ion's own shell, which colour many such crystals, are missing. Local fields would lower the index and the absorption most for light polarised perpendicular to its layers. In our tests on four layered semiconductors, that index less the one within the layers was 0.2 to 0.6 too high, so a large birefringence may be half the real one, and a small one many times too small or of the wrong sign.", "The onsets share the error of HSE06's gap. In our tests on 44 magnetic insulators of 3d metals, HSE06 missed the measured gap, mostly an edge of absorption, by 0.7 eV on average, and was usually too wide.", "Coordinates of k are in the reciprocal axes of the conventional cell.", "The remaining notes are on the crystal's structure and ground state.", "r²SCAN makes azides too stable beside N₂. So an azide can seem stable though the real one would release energy by giving off N₂.", "Without a U, the gap in r²SCAN+rVV10 of a compound with moments on an open d shell can be several times too narrow.", "r²SCAN+rVV10 can choose the wrong magnetic order, or give one to a crystal that really has none."], "caution": "Some of these results are doubtful; see the notes after them.", "structure": {"cell": {"a": 7.861, "b": 9.385, "c": 11.688, "alpha": 72.43, "beta": 84.32, "gamma": 75.16}, "sites": [["Cu", "2i", 0.0339, 0.0494, 0.3639], ["Cu", "2i", 0.3278, 0.9263, 0.8165], ["C", "2i", 0.0257, 0.1126, 0.8971], ["C", "2i", 0.0334, 0.3769, 0.7551], ["C", "2i", 0.085, 0.2172, 0.7881], ["C", "2i", 0.1012, 0.4598, 0.6488], ["C", "2i", 0.1311, 0.8667, 0.0342], ["C", "2i", 0.2193, 0.3816, 0.5791], ["C", "2i", 0.2722, 0.2222, 0.6208], ["C", "2i", 0.2954, 0.7449, 0.0587], ["C", "2i", 0.3492, 0.6488, 0.1718], ["C", "2i", 0.3664, 0.432, 0.9136], ["C", "2i", 0.4298, 0.3371, 0.0244], ["C", "2i", 0.4794, 0.4405, 0.8143], ["N", "2i", 0.0284, 0.7417, 0.8555], ["N", "2i", 0.0397, 0.3158, 0.0567], ["N", "2i", 0.1075, 0.7978, 0.7676], ["N", "2i", 0.15, 0.9076, 0.5142], ["N", "2i", 0.146, 0.9797, 0.9342], ["N", "2i", 0.1915, 0.9332, 0.2676], ["N", "2i", 0.2083, 0.1427, 0.7231], ["N", "2i", 0.2288, 0.2449, 0.325], ["N", "2i", 0.2656, 0.7934, 0.5205], ["N", "2i", 0.3092, 0.9681, 0.2017], ["N", "2i", 0.3772, 0.686, 0.5252], ["N", "2i", 0.3774, 0.185, 0.3191], ["N", "2i", 0.4062, 0.7486, 0.9619], ["N", "2i", 0.4247, 0.9915, 0.1345], ["N", "2i", 0.4711, 0.8782, 0.6815], ["H", "2i", 0.055, 0.5641, 0.1878], ["H", "2i", 0.061, 0.5843, 0.6223], ["H", "2i", 0.2301, 0.4945, 0.9078], ["H", "2i", 0.2758, 0.4415, 0.4962], ["H", "2i", 0.2626, 0.6511, 0.2491], ["H", "2i", 0.3696, 0.1548, 0.5733], ["H", "2i", 0.345, 0.3275, 0.1038], ["H", "2i", 0.4349, 0.5136, 0.7261]], "relaxed_in": "r²SCAN+rVV10", "starting_structure": "a measured one from the Crystallography Open Database"}, "values": {"refractive_index_at_long_wavelengths": 2.07, "electronic_permittivity": 4.28, "refractive_index_at_589_nm": 2.37, "refractive_index_at_589_nm_by_polarisation": {"at 31° from b": 1.91, "at 51° from c": 2.35, "at 37° from a": 2.76}, "birefringence_at_long_wavelengths": 0.697, "birefringence_at_589_nm": 0.851, "abbe_number": null, "onset_of_direct_absorption_at_1_per_μm_eV": 2.09, "onset_above_band_gap_eV": 0.1, "onset_of_direct_absorption_at_10_per_μm_eV": 2.73, "direct_absorption_at_589_nm_per_μm": 1.4, "efficiency_of_an_ideal_solar_cell_0.5_μm_thick_by_direct_absorption_percent": 19.4}, "ground_state": {"method": "r²SCAN+rVV10", "program": "dft", "energy_above_hull_meV_per_atom": 385, "magnetic_order": "ferromagnetic", "kind_of_order_is_decided_in_this_method": false}, "notes_on_the_results": {"notes": ["Every transition is moved up by 0.98 eV, which makes the least direct gap 2.05 eV, as in HSE06. The band gap in HSE06 is 1.99 eV, and without a phonon or the flip of a spin nothing is absorbed between the two.", "The transition across r²SCAN+rVV10's least direct gap, at the zone-boundary point k = (0, 0, 0.5), is forbidden or nearly so: its Kane energy 2|p|²/m is under 0.01 eV. The first transition at that point whose mean Kane energy is 1 eV or more lies 1.65 eV higher.", "Some polarisation reaches 1 per μm at 2.07 eV, and at 2.42 eV all of them do, a spread of 0.35 eV. The first polarisation lies at 42° from c and the last at 28° from b, 56° apart.", "Up to 9 eV, the mean ε₂, smoothed by 0.1 eV, has peaks of 3.8 at 3.8 eV, 2.8 at 4.6 eV, 5.3 at 6.2 eV and 6.2 at 6.8 eV.", "Light of 589 nm lies above the direct gap, so the index there is the real part of a complex one, which we haven't tested and which can change fast with the wavelength. The mean index rises by 0.1608 from 656 to 486 nm, for an Abbe number of 8.5, which doesn't count, since the crystal absorbs at or near those wavelengths.", "Sunlight (AM1.5G) offers 14.9 mA/cm² above the band gap of 1.99 eV, of which a film 500 nm thick on a mirror, with no reflection at its front, absorbs 12.6 by direct transitions. With only the radiative loss of a perfect absorber with that gap, a film's efficiency would be 19.4%.", "The remaining notes are on the crystal's structure and ground state.", "Its volume ends 6% smaller than in the measured structure from which it began. The calculation leaves out thermal and zero-point expansion.", "The magnetic order is undecided, since the lowest states are too close to rank with confidence."]}, "run_times": {"this_property": ["HSE06 single point with band energies (74 atoms, 12 k-points, bands at 9 k-points, spin-polarised): 85 s on 32 vCPUs (AMD EPYC).", "r²SCAN+rVV10 single point with independent-particle optics (74 atoms, 64 k-points, 357 bands, k·p interpolation between the k-points, spin-polarised): 2.7 min on 16 vCPUs (AMD EPYC).", "r²SCAN+rVV10 single point with independent-particle optics (74 atoms, 64 k-points, 1 k-point for the optics, 89 empty bands, spin-polarised): 3.4 min on 16 vCPUs (AMD EPYC).", "Together these used 2.4 vCPU-hours."]}}